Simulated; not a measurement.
{"formula": "Ba3InBi3", "space_group": "Cmce", "property": "spin–orbit splittings at the band edges", "method": {"name": "r²SCAN with spin–orbit coupling", "program": "dft", "known_error": "In our tests on 11 semiconductors with no atom heavier than tellurium, r²SCAN's split-off energies were typically 5% under the measured ones (in Carrier and Wei, arXiv:cond-mat/0403409), while its gaps are usually too narrow, and its spin splittings have had only one test against measurement (Sakano et al., arXiv:1205.3005)."}, "notes": ["The bands, and so the gap, were made self-consistent with spin–orbit coupling, with no atom moved.", "The ground state's gap with the coupling is from another run, whose band edges were sought in another way.", "The remaining notes are on the crystal's structure and ground state.", "The ground state's band edges weren't searched for again with spin–orbit coupling, so its gap with that may be too wide. The ground state's two gaps alone don't show whether spin–orbit coupling has inverted the bands.", "Without spin–orbit coupling, the gap in r²SCAN+rVV10 of a compound of Pb, Bi or Po can be far wider than the real one, as it is in PbTe and Bi₂Te₃.", "With spin–orbit coupling a gap in r²SCAN+rVV10 is usually too narrow, unless the bands are inverted, so it needn't be nearer the real one than the gap without."], "caution": "The crystal's structure or ground state is in some doubt; see the notes after the results.", "values": {"r²SCAN_gap_without_the_coupling_eV": 0.3, "r²SCAN_gap_with_the_coupling_eV": 0.0}, "structure": {"cell": {"a": 21.884, "b": 7.394, "c": 14.504}, "sites": [["Ba", "8f", 0, 0.195, 0.1431], ["Ba", "16g", 0.1749, 0.2007, 0.8719], ["In", "8d", 0.4126, 0, 0], ["Bi", "8f", 0, 0.2164, 0.3893], ["Bi", "16g", 0.1622, 0.2173, 0.6256]], "relaxed_in": "r²SCAN+rVV10", "starting_structure": "a calculated one from the Alexandria database"}, "ground_state": {"method": "r²SCAN+rVV10", "program": "dft", "energy_above_hull_meV_per_atom": 5, "magnetic_order": "none"}, "notes_on_the_results": {"notes": ["With the coupling any gap is under 0.05 eV in this functional, so there are no band edges to tell of.", "The remaining notes are on the crystal's structure and ground state.", "The crystal lies 5 meV per atom above another structure of this formula, one built by analogy with a form of Ba₃InAs₃, in space group Pnma."]}, "run_times": {"this_property": ["r²SCAN single point (28 atoms, 12 k-points): 22 s on 4 vCPUs (Intel Xeon).", "r²SCAN single point (28 atoms, 45 k-points): 13 s on 16 vCPUs (AMD EPYC).", "r²SCAN single point with band energies, 2 runs (28 atoms, 24 k-points): 13 s (bands at 4 k-points) and 37 s (bands at 28 k-points) on 16 vCPUs (AMD EPYC).", "r²SCAN+SOC single point with band energies (28 atoms, 12 k-points, with a search for the band edges over many further k-points): 76 s on 16 vCPUs (AMD EPYC).", "Together these used 39 vCPU-minutes."]}}